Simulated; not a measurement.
{"material": "amorphous SiO₂/largely crystalline HfO₂ with an oxide layer of Y", "family": "dipole layers between amorphous silica and largely crystalline hafnia", "design": {"dopant": "Y", "codopant": null, "share": 50}, "added_cations_1e14_per_cm2": {"Y": 7.26}, "method": "Learned potentials made this structure. NEP89 quenched the two films, and PET-MAD relaxed them, and then, with every mass set to 25 u, melted the middle of the stack at 5000 K, held it at 3200 K for 4.5 ps, cooled it to 1400 K in 9 ps and then to 100 K, and relaxed it. r²SCAN at 500 eV (PAW, Γ point, dipole correction) then relaxed it for up to 12 steps, towards 0.12 eV/Å. Atoms tagged 0 stayed where the potentials put them, and those tagged 2 moved as one body. The undoped stacks' and crystalline oxides' values were calculated beforehand in the DFT code, with the same PAW files. A threshold shift is the vacuum step of a blank, which is the same stack with a layer of HfO₂, less this stack's.", "check_against_measurements": "This method missed its check: for six elements, differences between mean shifts were 0.32 V off, where 0.25 was allowed and predicting no change gives 0.44. That supports a large change's direction, and not its size. The other quantities are unchecked. Measured with Y alone, in other stacks: −0.14 V for 0.1 nm of its oxide, and −0.22 V for 0.7 nm (Zheng et al., IEEE Transactions on Electron Devices, 2022).", "limits": "There is no silicon channel, gate metal or fixed charge, and the layer was put at the interface by hand. The potentials have no explicit long-range electrostatics. PET-MAD's energies favour large dipoles more than r²SCAN's do, so it probably exaggerates differences between layers. The slab's free faces can set its gap. The melt's height is fixed by an assumed volume for each oxide, which the added thickness mostly repeats.", "note": "This is one small glass. Its step scatters from glass to glass by 0.6 to 1.2 V, depending on the layer, so only the mean of many is a prediction. A state's shares are as the DFT code divides it among the atoms, and another division would give other shares.", "zero_of_the_shifts": "The blank only adds HfO₂ to HfO₂, which should shift nothing, yet its vacuum step lies 0.26 ± 0.05 V from that of the stack with no layer, for an unknown cause. So the zero of these shifts is unsure by about that much, and those from the blank were mostly more negative than the measured ones.", "threshold_shift_of_all_cells_V": {"mean": -0.468, "standard_error": 0.07, "cells": 128, "mean_from_the_stack_with_no_layer": -0.203}, "r2SCAN": {"vacuum_step_hafnia_less_silica_eV": -1.162, "slab_gap_eV": 4.23, "highest_filled_state_shares": {"O": 0.95, "Si": 0.02, "Hf": 0.0, "Y": 0.03}, "lowest_empty_state_shares": {"O": 0.4, "Si": 0.0, "Hf": 0.59, "Y": 0.01}, "threshold_shift_V": -0.133, "largest_force_left_eV_per_angstrom": 0.063, "dopants": {"Y": {"effective_coordination_number": 4.95, "oxygen_bond_angstrom": 2.242, "share_of_its_oxygens_on_Si": 0.56, "share_of_its_oxygens_on_Hf": 0.59}}, "Si_O_Si_bridges": 36, "oxygens_on_one_Si": 24, "O_O_bonds": 0}, "structure_from_the_learned_potentials": {"cell_angstrom": [10.5, 10.5, 29.0], "elements": "O O Si O O O O Si O O O Si O O O Si O Si Si O O O O O O O Si O Si Si O O O Si O O Si O Si O Si O O O O Si O O Si O Si O O O O Si O O Si O O Si Si O O Si Si O Si Si O O O O Hf O O O O O O O O O Hf Hf O Hf Hf O O Hf O Hf O O O Hf O Hf Hf O O O O O O Hf Hf O O O Hf Hf O O Hf O Hf O O Hf O O O Hf O O O O Hf Hf O Hf O O O Hf O O O O Hf Hf O Y Y Y O O O Y Y O O Y O Y O O Y O O O", "tags": "10001001100001100100101100100110101011111001100111110011100001001111001122121112221222121112211211212121222122111212121122221221111222112111212111111111111111111111", "positions_angstrom": [[6.471, 9.249, 9.721], [10.329, 9.98, 5.305], [3.38, 1.358, 6.008], [6.757, 5.049, 8.202], [0.399, 10.12, 12.248], [6.169, 8.656, 5.505], [4.841, 9.188, 7.687], [3.749, 9.141, 11.829], [7.864, 1.694, 17.527], [3.032, 5.545, 5.08], [8.821, 7.913, 5.381], [7.364, 7.682, 6.048], [7.902, 3.769, 6.233], [8.101, 7.239, 10.11], [2.963, 2.004, 10.157], [0.332, 0.782, 6.123], [10.494, 8.426, 7.413], [4.082, 2.096, 9.049], [10.331, 9.633, 8.502], [9.469, 2.91, 8.229], [9.067, 4.812, 10.324], [4.723, 3.605, 8.829], [9.906, 2.044, 13.726], [5.292, 0.953, 9.247], [10.488, 4.592, 6.525], [1.016, 7.548, 5.114], [10.044, 3.746, 9.58], [3.54, 8.05, 5.742], [9.413, 3.357, 6.668], [7.082, 4.437, 14.832], [2.975, 9.136, 14.832], [0.295, 0.471, 7.727], [10.253, 2.451, 10.529], [10.304, 8.426, 5.783], [7.492, 3.349, 13.714], [1.853, 0.997, 5.688], [0.802, 8.744, 11.448], [7.992, 6.14, 12.49], [2.407, 8.6, 18.987], [6.412, 5.174, 10.646], [3.127, 0.151, 14.295], [9.912, 2.078, 5.801], [6.963, 6.157, 5.745], [7.093, 2.861, 9.682], [0.822, 4.588, 9.003], [3.625, 4.202, 5.846], [1.872, 6.428, 7.245], [0.651, 9.266, 9.84], [7.689, 8.401, 9.118], [3.936, 9.46, 10.226], [6.182, 4.124, 9.4], [2.35, 8.33, 11.761], [3.558, 1.579, 7.615], [3.666, 2.724, 5.156], [1.69, 0.933, 14.479], [5.06, 9.849, 9.17], [5.024, 8.438, 12.481], [4.324, 0.111, 5.541], [2.386, 6.914, 5.762], [5.187, 4.408, 6.214], [7.48, 7.823, 7.648], [9.496, 1.486, 17.231], [4.714, 9.126, 6.086], [2.556, 3.998, 7.07], [10.471, 7.478, 11.917], [7.906, 5.814, 10.914], [8.271, 1.937, 13.544], [3.341, 0.075, 12.615], [6.7, 4.818, 6.591], [1.29, 4.928, 7.481], [10.172, 2.769, 16.49], [8.761, 9.707, 8.993], [6.346, 5.699, 23.856], [1.096, 8.453, 22.095], [9.645, 8.306, 17.877], [1.087, 5.725, 21.904], [10.01, 6.976, 19.419], [2.455, 1.598, 19.321], [8.74, 8.389, 14.165], [4.6, 8.455, 22.083], [4.598, 0.48, 21.898], [6.346, 0.449, 23.851], [7.949, 1.218, 12.151], [2.843, 5.7, 23.85], [9.848, 9.573, 22.393], [8.094, 1.736, 23.488], [2.896, 4.592, 20.126], [8.095, 6.985, 23.485], [0.998, 5.633, 19.801], [7.927, 7.156, 18.107], [0.99, 4.74, 18.017], [4.596, 1.738, 23.482], [4.594, 3.204, 22.093], [4.148, 8.325, 16.248], [6.309, 4.555, 19.984], [9.846, 8.138, 23.92], [1.856, 3.283, 12.927], [8.075, 0.55, 19.733], [6.344, 8.14, 23.907], [4.664, 5.951, 19.631], [4.595, 6.99, 23.477], [4.654, 4.724, 17.909], [6.343, 2.89, 23.917], [0.861, 9.121, 18.767], [1.092, 3.201, 22.092], [9.843, 5.696, 23.856], [8.102, 8.45, 22.095], [8.15, 5.811, 19.7], [9.841, 4.32, 22.385], [9.842, 2.888, 23.913], [2.825, 9.65, 20.201], [6.316, 3.642, 16.074], [6.502, 3.287, 18.282], [2.842, 4.321, 22.385], [8.262, 4.512, 18.093], [2.849, 8.14, 23.906], [1.156, 3.001, 14.653], [9.849, 0.448, 23.864], [6.464, 8.442, 18.692], [2.978, 9.118, 17.624], [2.843, 2.889, 23.912], [2.849, 9.572, 22.382], [8.101, 0.474, 21.907], [4.597, 5.725, 21.9], [4.88, 7.317, 18.117], [1.094, 1.736, 23.484], [2.85, 0.448, 23.849], [2.584, 7.08, 19.502], [0.346, 4.842, 14.927], [5.402, 9.961, 17.822], [9.876, 4.983, 16.695], [6.346, 4.321, 22.387], [8.092, 3.197, 22.093], [1.092, 6.987, 23.484], [6.439, 9.796, 20.258], [9.817, 4.599, 20.334], [8.093, 5.724, 21.904], [0.956, 0.4, 19.829], [9.947, 0.049, 16.588], [6.371, 7.021, 20.164], [1.091, 0.478, 21.904], [3.661, 6.497, 15.747], [6.352, 9.573, 22.382], [4.429, 4.761, 15.847], [5.85, 5.443, 14.414], [2.806, 3.328, 18.151], [4.642, 0.706, 19.512], [9.934, 10.247, 14.34], [8.323, 5.338, 15.293], [5.938, 8.785, 15.478], [9.714, 9.962, 20.409], [1.562, 1.601, 11.706], [6.144, 0.598, 16.075], [9.98, 1.448, 18.846], [7.886, 0.847, 14.699], [6.612, 7.674, 13.713], [6.611, 1.926, 19.802], [9.8, 6.557, 13.727], [10.19, 7.014, 16.505], [8.13, 9.647, 18.268], [8.272, 1.292, 10.141], [2.844, 3.557, 15.872], [4.842, 2.17, 17.879], [4.364, 0.895, 14.984]]}, "structure_after_r2SCAN": {"cell_angstrom": [10.5, 10.5, 29.0], "elements": "O O Si O O O O Si O O O Si O O O Si O Si Si O O O O O O O Si O Si Si O O O Si O O Si O Si O Si O O O O Si O O Si O Si O O O O Si O O Si O O Si Si O O Si Si O Si Si O O O O Hf O O O O O O O O O Hf Hf O Hf Hf O O Hf O Hf O O O Hf O Hf Hf O O O O O O Hf Hf O O O Hf Hf O O Hf O Hf O O Hf O O O Hf O O O O Hf Hf O Hf O O O Hf O O O O Hf Hf O Y Y Y O O O Y Y O O Y O Y O O Y O O O", "tags": "10001001100001100100101100100110101011111001100111110011100001001111001122121112221222121112211211212121222122111212121122221221111222112111212111111111111111111111", "positions_angstrom": [[6.464, 9.244, 9.715], [10.329, 9.98, 5.305], [3.38, 1.358, 6.008], [6.757, 5.049, 8.202], [0.334, 10.183, 12.191], [6.169, 8.656, 5.505], [4.841, 9.188, 7.687], [3.691, 9.215, 11.784], [7.554, 1.752, 17.352], [3.032, 5.545, 5.08], [8.821, 7.913, 5.381], [7.364, 7.682, 6.048], [7.902, 3.769, 6.233], [8.113, 7.248, 10.092], [2.995, 2.006, 10.148], [0.332, 0.782, 6.123], [10.494, 8.426, 7.413], [4.104, 2.094, 9.038], [10.331, 9.633, 8.502], [9.469, 2.91, 8.229], [9.05, 4.835, 10.324], [4.723, 3.605, 8.829], [9.705, 2.132, 13.63], [5.331, 0.96, 9.21], [10.488, 4.592, 6.525], [1.016, 7.548, 5.114], [10.02, 3.763, 9.578], [3.54, 8.05, 5.742], [9.413, 3.357, 6.668], [6.82, 4.48, 14.678], [2.781, 9.242, 14.684], [0.295, 0.471, 7.727], [10.208, 2.456, 10.512], [10.304, 8.426, 5.783], [7.274, 3.392, 13.574], [1.853, 0.997, 5.688], [0.762, 8.793, 11.44], [7.927, 6.185, 12.466], [2.041, 8.625, 18.799], [6.381, 5.211, 10.627], [2.982, 0.256, 14.181], [9.912, 2.078, 5.801], [6.963, 6.157, 5.745], [7.087, 2.895, 9.692], [0.808, 4.593, 9.0], [3.625, 4.202, 5.846], [1.872, 6.428, 7.245], [0.657, 9.281, 9.828], [7.687, 8.406, 9.11], [3.912, 9.502, 10.186], [6.166, 4.144, 9.401], [2.308, 8.384, 11.739], [3.558, 1.579, 7.615], [3.666, 2.724, 5.156], [1.551, 1.051, 14.33], [5.066, 9.859, 9.156], [4.962, 8.538, 12.461], [4.324, 0.111, 5.541], [2.386, 6.914, 5.762], [5.187, 4.408, 6.214], [7.48, 7.823, 7.648], [9.189, 1.548, 17.084], [4.714, 9.126, 6.086], [2.556, 3.998, 7.07], [10.415, 7.551, 11.934], [7.879, 5.834, 10.898], [8.078, 1.993, 13.443], [3.261, 0.164, 12.517], [6.7, 4.818, 6.591], [1.29, 4.928, 7.481], [9.884, 2.831, 16.371], [8.758, 9.702, 8.973], [5.98, 5.738, 23.667], [0.73, 8.492, 21.906], [9.288, 8.349, 17.68], [0.721, 5.764, 21.715], [9.648, 7.003, 19.225], [2.083, 1.623, 19.106], [8.57, 8.491, 14.116], [4.234, 8.494, 21.895], [4.232, 0.518, 21.71], [5.98, 0.488, 23.662], [7.821, 1.21, 12.071], [2.477, 5.739, 23.661], [9.482, 9.612, 22.204], [7.728, 1.775, 23.299], [2.549, 4.628, 19.951], [7.729, 7.024, 23.297], [0.647, 5.676, 19.625], [7.58, 7.197, 17.916], [0.687, 4.795, 17.851], [4.23, 1.776, 23.293], [4.228, 3.242, 21.904], [3.88, 8.389, 16.125], [5.953, 4.587, 19.812], [9.48, 8.176, 23.731], [1.675, 3.401, 12.79], [7.725, 0.58, 19.546], [5.978, 8.179, 23.718], [4.312, 5.983, 19.464], [4.229, 7.028, 23.288], [4.335, 4.793, 17.722], [5.977, 2.929, 23.728], [0.492, 9.134, 18.604], [0.726, 3.239, 21.904], [9.477, 5.734, 23.667], [7.736, 8.488, 21.906], [7.807, 5.852, 19.516], [9.475, 4.358, 22.197], [9.476, 2.927, 23.724], [2.472, 9.68, 20.003], [6.033, 3.703, 15.915], [6.162, 3.33, 18.116], [2.476, 4.36, 22.197], [7.93, 4.554, 17.935], [2.483, 8.178, 23.718], [0.93, 3.097, 14.483], [9.483, 0.486, 23.676], [6.109, 8.471, 18.51], [2.569, 9.114, 17.409], [2.477, 2.928, 23.724], [2.483, 9.611, 22.193], [7.735, 0.513, 21.719], [4.231, 5.764, 21.711], [4.499, 7.37, 17.986], [0.728, 1.775, 23.296], [2.484, 0.487, 23.66], [2.217, 7.117, 19.343], [0.088, 4.894, 14.826], [4.991, 9.974, 17.649], [9.57, 4.998, 16.57], [5.98, 4.36, 22.198], [7.726, 3.235, 21.904], [0.726, 7.026, 23.295], [6.086, 9.83, 20.067], [9.464, 4.635, 20.15], [7.727, 5.763, 21.715], [0.603, 0.427, 19.644], [9.682, 0.116, 16.464], [6.029, 7.054, 19.984], [0.725, 0.517, 21.715], [3.421, 6.568, 15.561], [5.986, 9.611, 22.193], [4.159, 4.826, 15.661], [5.606, 5.481, 14.223], [2.489, 3.373, 17.97], [4.282, 0.746, 19.33], [9.756, 10.329, 14.218], [8.039, 5.4, 15.174], [5.753, 8.766, 15.456], [9.348, 9.977, 20.212], [1.528, 1.648, 11.627], [5.978, 0.545, 15.958], [9.623, 1.496, 18.706], [7.707, 0.918, 14.608], [6.482, 7.68, 13.688], [6.277, 1.957, 19.618], [9.681, 6.659, 13.729], [9.898, 7.053, 16.345], [7.746, 9.709, 18.035], [8.227, 1.291, 10.082], [2.576, 3.632, 15.711], [4.494, 2.236, 17.747], [4.228, 0.977, 14.87]]}, "run_times": ["melt and quench of 2 cells with the learned potential PET-MAD, 64 runs (164 atoms): 2,638 to 8,267 s each on 4 vCPUs (AMD EPYC, Intel Xeon).", "r²SCAN relaxation, 128 runs (164 atoms): 107 to 719 s each on 16 vCPUs (AMD EPYC, Intel Xeon).", "HSE06 single point, 4 runs (164 atoms): 399 to 619 s each on 16 vCPUs (AMD EPYC, Intel Xeon)."]}